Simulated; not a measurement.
{"formula": "Ca3Ir3Zn", "space_group": "Cmcm", "property": "surface energy and work function", "of": {"face": "(0 1 0)", "termination": "2 Ca, with Ir at 1.01 Å beneath it as cut"}, "method": {"name": "r²SCAN on a slab", "program": "dft", "known_error": "In our r²SCAN tests, work functions were 0.2 eV too low on average and up to 0.7 (37 faces of 16 crystals), and five elements' mean surface energies within 21% of measurement; compounds' are untested."}, "notes": ["The surface stress is rough: in our test on one face of a metal, it went from 0.8 to 1.9 N/m with the mesh and the thickness.", "The cut isn't flat, but goes round some atoms.", "The slab is bare and stoichiometric. A learned potential (PET-OMat) chose its cut and starting positions, from which r²SCAN relaxed it. A reconstruction may have been missed, and no other thickness was tried.", "The values leave out spin–orbit coupling."], "structure": {"cell": {"a": 4.354, "b": 10.401, "c": 13.251}, "sites": [["Ca", "4c", 0, 0.0132, 0.25], ["Ca", "8f", 0, 0.2763, 0.6069], ["Ir", "4c", 0, 0.321, 0.25], ["Ir", "8f", 0, 0.4343, 0.0868], ["Zn", "4a", 0, 0, 0]], "relaxed_in": "r²SCAN", "starting_structure": "a calculated one from the Alexandria database", "slab": {"atoms": 28, "thickness_A": 10.4, "surface_cell": {"a": 4.35, "b": 13.25, "gamma": 90.0}}}, "values": {"surface_energy_J_per_m2": 0.89, "work_function_eV": 2.31, "tensile_surface_stress_averaged_over_directions_N_per_m": 1.1, "outer_atoms_move_out_from_slab_middle_A": {"Ca": -0.19}}, "ground_state": {"method": "r²SCAN", "program": "dft", "energy_above_hull_meV_per_atom": 22, "magnetic_order": "none"}, "notes_on_the_results": {"notes": ["The cut breaks 20.8 Ca–Ca (3.62 Å), 17.3 Ca–Ir (3.02 to 3.20 Å) and 13.9 Ca–Zn (3.49 Å) bonds per nm², for the two new faces together."]}, "run_times": {"this_property": ["The learned potential PET-OMat, first guess at the structure, which DFT may not use (14 atoms): 11 s on 4 vCPUs (AMD EPYC).", "The learned potential PET-OMat, screening and relaxations of candidate slabs, 3 runs (at most 112 atoms): from 41 s (1 face) to 7.7 min (14 faces) on 16 vCPUs, summing to 9.4 min.", "r²SCAN relaxation in a fixed cell, 4 runs (cell with vacuum): from 35 s (14 atoms, 81 k-points, 5 steps) to 78 s (70 atoms, 12 k-points, 6 steps) on 16 vCPUs (Intel Xeon), summing to 4.2 min.", "r²SCAN single point, 8 runs: from 13 s (14 atoms, 845 k-points) to 92 s (70 atoms, 30 k-points, cell with vacuum) on 16 vCPUs, summing to 6.4 min.", "Together these used 5.3 vCPU-hours.", "These runs were for 4 cuts of its faces together."]}}